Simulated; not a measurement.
{"formula": "TiRh4Ga3", "space_group": "P4/mmm", "property": "Bader charges", "method": {"name": "r²SCAN, with Bader's analysis of the density", "program": "our DFT code", "known_error": "In our tests on over 100 crystals, our DFT code's and VASP's mean charges of an element differed by 0.01 e in the median, and by about 0.3 e at most, in perchlorates, where our DFT code's match a calculation with all the electrons."}, "notes": ["Sites are numbered by element in the order of the structure's list, and are given only where an element's atoms differ by 0.05 e or more.", "A Bader charge is not an oxidation state: in a salt it's usually smaller, and in an alloy it also counts how the atoms share the space.", "Our own script averages the atoms' charges, and gives any maximum of the density on a bond between two like atoms of a non-metal or metalloid to those atoms.", "Electrons between the atoms, as in an electride, count as an atom's unless the density has a maximum there."], "structure": {"cell": {"a": 4.173, "c": 6.332}, "sites": [["Ti", "1a", 0, 0, 0], ["Rh", "4i", 0, 0.5, 0.254], ["Ga", "1b", 0, 0, 0.5], ["Ga", "1c", 0.5, 0.5, 0], ["Ga", "1d", 0.5, 0.5, 0.5]], "relaxed_in": "r²SCAN", "starting_structure": "a calculated one from the Alexandria database"}, "values": {"mean_charges_e": {"Ti": 1.54, "Rh": -0.8, "Ga": 0.55}, "charges_of_unlike_sites_e": {"Ga1": 0.58, "Ga2": 0.44, "Ga3": 0.63}, "mean_basin_volumes_Å3": {"Ti": 9.0, "Rh": 16.9, "Ga": 11.3}}, "ground_state": {"method": "r²SCAN", "program": "our DFT code", "energy_above_hull_meV_per_atom": 8, "magnetic_order": "none"}, "run_times": {"this_property": ["Our DFT code, r²SCAN single point with Bader charges (8 atoms, 810 k-points): 22 s on 4 vCPUs (AMD EPYC)."]}}